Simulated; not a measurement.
{"formula": "TiRhIr", "space_group": "P6_3/mmc", "property": "Mössbauer parameters", "of": {"nucleus": "193Ir"}, "method": {"name": "r²SCAN", "program": "dft", "known_error": "These runs use's own PAW data, which differ from the ground state's."}, "notes": ["Spin–orbit coupling is left out, which can move the gradients at and beside Ir. In our tests it moved some heavy elements' by next to nothing, and Bi's in Bi₂Se₃ by over half."], "values": {"sites": {"Ir": {"isomer_shift_mm_per_s": 0.62, "quadrupole_splitting_mm_per_s": -0.88, "Vzz_1e21_V_per_m2": -5.68, "asymmetry": 0, "Vzz_axis": "along c (towards a neighbouring Ir)"}}}, "structure": {"cell": {"a": 4.298, "c": 5.369}, "sites": [["Ti", "2c", "1/3", "2/3", 0.25], ["Rh", "2d", "1/3", "2/3", 0.75], ["Ir", "2a", 0, 0, 0]], "relaxed_in": "r²SCAN", "starting_structure": "a calculated one from the Alexandria database"}, "ground_state": {"method": "r²SCAN", "program": "dft", "energy_above_hull_meV_per_atom": 48, "magnetic_order": "none"}, "notes_on_the_results": {"notes": ["The parameters are for atoms at rest. Velocities are for the γ ray of 73 keV. The splitting has the sign of eQVzz, for the ground level's tabulated quadrupole moment Q of +751 mb (Stone, IAEA, INDC(NDS)-0833, 2021).", "By Löwdin's projections in the DFT code, Ir's d orbitals hold 7.99 electrons, and dxy + dx²−y² − (dxz + dyz)/2 − dz² is +0.12, with z along the axis of Vzz. These counts move charge from anions to cations, so they compare only between sites with like neighbours, and to about 0.03 electron. A positive imbalance makes Vzz more positive, but uneven p orbitals, which aren't counted, often outweigh it.", "The isomer shift is against Ir metal, from the density at the nucleus by a straight line that is fitted to the measured shifts of 7 sites. So few sites make the known error itself unsure, and five of them are complex ions, which we calculated in salts of our own choice."]}, "run_times": {"this_property": ["r²SCAN single point with electric field gradients (6 atoms, 5,415 k-points): 36 s on 4 vCPUs (Intel Xeon).", "r²SCAN single point with electric field gradients on a coarser k-mesh as a check (6 atoms, 2,700 k-points): 20 s on 4 vCPUs (Intel Xeon).", "r²SCAN single point (6 atoms, 1,296 k-points): 12 s on 4 vCPUs (AMD EPYC).", "Together these used 4.5 vCPU-minutes."]}}